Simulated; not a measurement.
{"formula": "K4U3NpO12", "space_group": "Im-3m", "property": "effective masses", "method": {"name": "r²SCAN+U without spin–orbit coupling or phonons, as the bare bands' conductivity masses, averaged over each edge's carriers at 300 K", "program": "The DFT code and BoltzTraP2 26.3.1"}, "notes": ["The distance to the next band is the least at one k-point, among the states within 0.1 eV of the edge.", "The masses are averaged over magnetic domains.", "The moments are held in their order, which a real crystal may have lost at 300 K. Another order, even of nearly the same energy, can halve or double a heavy mass.", "Values are capped at 50 mₑ. A heavier mass is only rough, and the interpolation's noise can make it far too light.", "The calculated cell is nearly 8 copies of a smaller one. That folds the bands, so the next band can be the same one, brought from another wavevector.", "These masses can depend strongly on the U, and with the same U two codes differed by a quarter in one of our tests. Real carriers in such a crystal may hop as small polarons, which are left out.", "In reality an actinide's 5f bands are much changed by spin–orbit coupling and by correlation, which are left out, so the figures for any edge that is made of them are only a rough guide.", "The remaining notes are on the crystal's structure and ground state.", "A partly filled 5f shell has several states in r²SCAN, and a calculation can end in one that is up to 0.1 eV per atom above the lowest, with another gap and another ranking of the magnetic orders.", "The ground state's moments on uranium and neptunium are the spins alone, without the orbital moments that spin–orbit coupling brings. The real moments on uranium and neptunium, and their order, may be quite different, or they may vanish.", "r²SCAN puts the filled 5f levels of neptunium too high and the empty ones too low, so the real gap may be much wider than r²SCAN's, as it was by 1.5 to 2 eV in our tests of three dioxides.", "With spin–orbit coupling a gap in r²SCAN+U is usually too narrow, so it needn't be nearer the real one than the gap without.", "r²SCAN+U can choose the wrong magnetic order, or give one to a crystal that really has none."], "caution": "Some of these results are doubtful; see the notes after them.", "structure": {"cell": {"a": 8.607}, "sites": [["K", "8c", 0.25, 0.25, 0.25], ["U", "6b", 0, 0.5, 0.5], ["Np", "2a", 0, 0, 0], ["O", "12d", 0.25, 0, 0.5], ["O", "12e", 0.2493, 0, 0]], "relaxed_in": "r²SCAN+U (U = 1 eV on uranium)", "starting_structure": "a calculated one from the Alexandria database"}, "values": {"electron_mass_mₑ": "over 50", "electron_density_of_states_mass_mₑ": 13, "effective_density_of_conduction_states_at_300_K_per_cm3": 1.2e+21, "distance_to_the_next_conduction_band_of_its_spin_eV": 0.16, "hole_mass_mₑ": "over 50", "hole_density_of_states_mass_mₑ": 18, "effective_density_of_valence_states_at_300_K_per_cm3": 2e+21, "distance_to_the_next_valence_band_of_its_spin_eV": 0.44}, "ground_state": {"method": "r²SCAN+U", "program": "dft", "energy_above_hull_meV_per_atom": 10, "magnetic_order": "antiferromagnetic"}, "notes_on_the_results": {"notes": ["Electrons: 53 mₑ in all directions. Their density-of-states mass, with all bands and valleys, is 13.0 mₑ. At the edge's own wavevector, the next band of its spin lies 0.17 eV higher. Among the states within 0.1 eV of the edge, that vertical distance falls to about 0.16 eV.", "Holes: 230 mₑ in all directions. Their density-of-states mass, with all bands and valleys, is 18.5 mₑ. At the edge's own wavevector, the next band of its spin lies 0.46 eV lower. Among the states within 0.1 eV of the edge, that vertical distance falls to about 0.44 eV.", "The gap of these bands, 1.15 eV, is well under HSE06's, 3.08, so their edges may be other states than the real ones, or have other shapes.", "The remaining notes are on the crystal's structure and ground state.", "A distortion to a lower symmetry strains the crystal by up to 0.2% and shifts atoms by up to 0.07 Å, which is averaged out in the structure that is given.", "The ground state's band edges weren't searched for again with spin–orbit coupling, so its gap with that may be too wide."], "on_the_method": {"known_error": "We have no test on magnets or on bands as narrow as its electrons' and holes', whose masses depend strongly on the functional and the U, and whose real carriers often hop as small polarons."}}, "run_times": {"this_property": ["r²SCAN+U single point with band energies, 7 runs (40 atoms, 54 k-points, spin-polarised): from 64 s (bands at 1 k-point) to 6.7 min (bands at 160 k-points) on 16 vCPUs (Intel Xeon), summing to 31 min.", "BoltzTraP2, band interpolation and Boltzmann transport (40 atoms, 14 bands, 32 irreducible k-points): 5 s on 4 vCPUs (AMD EPYC).", "Together these used 8.2 vCPU-hours."]}}